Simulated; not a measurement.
{"material": "monolayer GaS on HfN(100)", "family": "contacts to monolayer semiconductors", "design": {"channel": "GaS", "contact": "HfN", "face": null}, "system": "monolayer GaS on HfN(100)", "channel": "GaS", "contact": "HfN", "contact_structure": "rock salt", "contact_face": "(100)", "method": "One unstrained sheet on a slab of the contact, relaxed in r²SCAN+rVV10 by our DFT code, with 0.1 eV of Gaussian smearing, from a structure that the learned potential PET-MAD had chosen and relaxed. The free sheet's HSE06 band edges, with spin–orbit shifts from r²SCAN in VASP, are placed by the electrostatic potential at the sheet's innermost atoms. The values are the cells' weighted mean.", "check_against_measurements": {"summary": "Against published spectra of 18 monolayers on clean conductors (such as those of Bruix et al.), hole barriers were 0.20 eV off (root mean square, and 0.64 at worst), and the change from one channel to another 0.13 eV off, while three monolayer transistors' electron barriers (Xing et al. and Liu et al.) were 0.16 to 0.63 eV under the calculated ones. The change from one contact to another is much less sure: in those spectra it was 0.23 eV off, no better than predicting no change (0.20), and in devices, mostly of thicker flakes that were calculated as one sheet, it was 0.34 eV off against 0.42, a gain that rests on one laboratory's series, with only 5 of 14 large calculated changes measured at half their size or more. One more measured contact gave no result, as its relaxation didn't settle. A later comparison, with one spectrum each of MoSSe, WSSe, PtTe₂, phosphorene, arsenene and PbI₂ (such as that of Sakano et al.), was worse: their hole barriers were 0.38 eV off (0.73 for phosphorene), and a change of channel 0.41 eV, against 0.73 for predicting none. Beyond those, only the dichalcogenides of Mo and W, PtSe₂, InSe and GaSe were compared. The other properties, the metallic compounds and most of the other contacts weren't.", "properties": {"electron barrier": {"bar": "missed, with an error of 0.23 eV in a change of contact in spectra, against 0.20 for predicting no change, though it met the bar in devices and, over all the spectra, for a change of channel", "least_change_taken_as_resolved": "0.45 eV"}, "hole barrier": {"bar": "missed, with an error of 0.23 eV in a change of contact in spectra, against 0.20 for predicting no change, though it met the bar in devices and, over all the spectra, for a change of channel", "least_change_taken_as_resolved": "0.45 eV"}}, "failed": {"a barrier's change between two contacts, against spectra": "an error in a change of 0.23 eV, against a bar of 0.40 and 0.20 for predicting no change, though it beat that against devices"}}, "limits": "This is an ideal, clean and static contact to an undoped sheet, unlike a metal that is evaporated straight onto one. The free sheet's edges are moved rigidly, which leaves out the contact's screening of the gap and the mixing of their states. Barriers read from transistors can be far lower. Only pure Fe, Co and Ni have spin, and no charge density wave is looked for, though a contact's free top layer can relax into one. The sheet can shift one thin slab's work function by up to about 0.3 eV.", "caution": "Some of these results are doubtful; see the notes after them.", "definitions": "The electron barrier is the sheet's conduction edge less the Fermi level, and the hole barrier the Fermi level less its valence edge. The spacing is between the two facing planes of atoms. The work of separation parts the two without letting either relax.", "free_sheet": {"structure": "GaSe type", "lattice_A": [3.576, 3.576], "ionisation_energy_eV": 6.808, "electron_affinity_eV": 3.534}, "values": {"electron_barrier_eV": 0.501, "hole_barrier_eV": 2.773, "work_function_of_slab_underside_eV": 2.247, "vacuum_level_change_on_adding_sheet_eV": 1.826, "rigid_work_of_separation_J_per_m2": 1.911, "spacing_between_outer_planes_A": 2.694}, "cells": [{"contact_thickness": "4 planes", "contact_strains": [-0.0199, -0.0299], "area_A2": 77.52, "weight": 0.5, "values": {"electron_barrier_eV": 0.516, "hole_barrier_eV": 2.759, "work_function_of_slab_underside_eV": 2.232, "vacuum_level_change_on_adding_sheet_eV": 1.858, "rigid_work_of_separation_J_per_m2": 1.959, "spacing_between_outer_planes_A": 2.686}, "largest_force_eV_per_A": 0.036, "structure_from_learned_potential": {"cell_A": [[0.0, 6.194, 0.0], [-12.516, -3.097, 0.0], [0.0, 0.0, 28.454]], "symbols": ["Ga", "Ga", "S", "S", "Ga", "Ga", "S", "S", "Ga", "Ga", "S", "S", "Ga", "Ga", "S", "S", "Ga", "Ga", "S", "S", "Ga", "Ga", "S", "S", "Ga", "Ga", "S", "S", "Hf", "Hf", "Hf", "Hf", "Hf", "Hf", "Hf", "Hf", "N", "N", "N", "N", "N", "N", "N", "N", "Hf", "Hf", "Hf", "Hf", "Hf", "Hf", "Hf", "Hf", "N", "N", "N", "N", "N", "N", "N", "N", "Hf", "Hf", "Hf", "Hf", "Hf", "Hf", "Hf", "Hf", "N", "N", "N", "N", "N", "N", "N", "N", "Hf", "Hf", "Hf", "Hf", "Hf", "Hf", "Hf", "Hf", "N", "N", "N", "N", "N", "N", "N", "N"], "positions_A": [[-15.582, 4.17, 20.354], [-15.566, 4.169, 17.871], [-15.588, 6.22, 21.451], [-15.588, 6.228, 16.718], [-11.986, 4.171, 20.375], [-11.95, 4.176, 17.888], [-12.015, 6.227, 21.454], [-12.07, 6.222, 16.724], [-13.804, 7.242, 20.369], [-13.807, 7.258, 17.897], [-13.793, 9.325, 21.408], [-13.72, 9.311, 16.769], [-8.422, 4.158, 20.354], [-8.397, 4.172, 17.872], [-8.446, 6.226, 21.413], [-8.524, 6.222, 16.73], [-10.247, 7.263, 20.364], [-10.263, 7.277, 17.881], [-10.208, 9.325, 21.437], [-10.128, 9.319, 16.718], [-4.852, 4.146, 20.361], [-4.841, 4.164, 17.896], [-4.865, 6.229, 21.396], [-4.889, 6.216, 16.773], [-6.667, 7.266, 20.351], [-6.686, 7.27, 17.87], [-6.645, 9.321, 21.434], [-6.589, 9.325, 16.72], [-0.027, -0.001, 13.896], [-3.131, -0.001, 13.868], [-6.234, -0.001, 13.884], [-9.352, -0.001, 13.921], [0.021, 3.096, 13.94], [-3.125, 3.098, 13.948], [-6.273, 3.098, 13.944], [-9.416, 3.094, 13.928], [-10.951, -1.547, 13.944], [-1.564, 1.553, 13.947], [-4.689, 1.555, 13.945], [-7.817, 1.552, 13.947], [-10.949, 1.545, 13.946], [-1.564, 4.639, 13.944], [-4.69, 4.639, 13.941], [-7.82, -1.553, 13.947], [-10.951, 1.548, 11.627], [-1.564, 4.645, 11.627], [-4.693, 4.645, 11.627], [-7.822, -1.548, 11.627], [-10.951, -1.548, 11.627], [-1.564, 1.548, 11.627], [-4.693, 1.548, 11.627], [-7.822, 1.548, 11.627], [-9.387, 3.097, 11.74], [-12.516, -3.097, 11.74], [-3.129, 0.0, 11.74], [-6.258, 0.0, 11.74], [-9.387, 0.0, 11.74], [-12.516, 0.0, 11.74], [-3.129, 3.097, 11.74], [-6.258, 3.097, 11.74], [-9.387, 0.0, 9.423], [0.0, 3.097, 9.423], [-3.129, 3.097, 9.423], [-6.258, 3.097, 9.423], [-9.387, 3.097, 9.423], [0.0, 0.0, 9.423], [-3.129, 0.0, 9.423], [-6.258, 0.0, 9.423], [-7.822, 1.548, 9.337], [-10.951, 1.548, 9.337], [-1.564, 4.645, 9.337], [-4.693, 4.645, 9.337], [-7.822, -1.548, 9.337], [-10.951, -1.548, 9.337], [-1.564, 1.548, 9.337], [-4.693, 1.548, 9.337], [-7.822, -1.548, 7.206], [-10.951, -1.548, 7.206], [-1.564, 1.548, 7.206], [-4.693, 1.548, 7.206], [-7.822, 1.548, 7.206], [-10.951, 1.548, 7.206], [-1.564, 4.645, 7.206], [-4.693, 4.645, 7.206], [-6.258, 0.0, 7.0], [-9.387, 0.0, 7.0], [0.0, 3.097, 7.0], [-3.129, 3.097, 7.0], [-6.258, 3.097, 7.0], [-9.387, 3.097, 7.0], [0.0, 6.194, 7.0], [-3.129, 0.0, 7.0]]}, "structure_after_dft": {"cell_A": [[0.0, 6.194, 0.0], [-12.516, -3.097, 0.0], [0.0, 0.0, 28.454]], "symbols": ["Ga", "Ga", "S", "S", "Ga", "Ga", "S", "S", "Ga", "Ga", "S", "S", "Ga", "Ga", "S", "S", "Ga", "Ga", "S", "S", "Ga", "Ga", "S", "S", "Ga", "Ga", "S", "S", "Hf", "Hf", "Hf", "Hf", "Hf", "Hf", "Hf", "Hf", "N", "N", "N", "N", "N", "N", "N", "N", "Hf", "Hf", "Hf", "Hf", "Hf", "Hf", "Hf", "Hf", "N", "N", "N", "N", "N", "N", "N", "N", "Hf", "Hf", "Hf", "Hf", "Hf", "Hf", "Hf", "Hf", "N", "N", "N", "N", "N", "N", "N", "N", "Hf", "Hf", "Hf", "Hf", "Hf", "Hf", "Hf", "Hf", "N", "N", "N", "N", "N", "N", "N", "N"], "positions_A": [[-15.594, 4.365, 20.236], [-15.595, 3.479, 17.953], [-15.6, 6.38, 21.418], [-15.608, 5.991, 16.71], [-12.014, 4.232, 20.236], [-11.961, 4.225, 17.792], [-12.02, 6.279, 21.329], [-12.11, 6.258, 16.711], [-13.827, 7.322, 20.245], [-14.093, 7.357, 17.827], [-13.794, 9.405, 21.283], [-13.522, 9.288, 16.55], [-8.414, 4.214, 20.247], [-8.344, 4.203, 17.816], [-8.461, 6.287, 21.28], [-8.592, 6.252, 16.71], [-10.271, 7.315, 20.25], [-10.344, 7.3, 17.818], [-10.22, 9.386, 21.287], [-10.096, 9.349, 16.708], [-4.858, 4.223, 20.244], [-4.593, 4.271, 17.827], [-4.884, 6.308, 21.279], [-5.163, 6.185, 16.534], [-6.664, 7.324, 20.231], [-6.715, 7.322, 17.785], [-6.664, 9.371, 21.325], [-6.583, 9.356, 16.709], [-0.027, -0.002, 14.004], [-3.131, 0.006, 13.944], [-6.231, -0.002, 14.001], [-9.354, 0.004, 14.005], [0.024, 3.098, 14.014], [-3.126, 3.1, 14.037], [-6.277, 3.097, 14.014], [-9.416, 3.101, 14.006], [-10.954, -1.546, 13.955], [-1.57, 1.563, 13.932], [-4.686, 1.564, 13.93], [-7.816, 1.551, 13.954], [-10.951, 1.547, 13.962], [-1.572, 4.633, 13.943], [-4.684, 4.631, 13.938], [-7.819, -1.551, 13.963], [-10.951, 1.548, 11.674], [-1.564, 4.645, 11.674], [-4.693, 4.645, 11.674], [-7.822, -1.548, 11.674], [-10.951, -1.548, 11.674], [-1.564, 1.548, 11.674], [-4.693, 1.548, 11.674], [-7.822, 1.548, 11.674], [-9.387, 3.097, 11.781], [-12.516, -3.097, 11.781], [-3.129, 0.0, 11.781], [-6.258, 0.0, 11.781], [-9.387, 0.0, 11.781], [-12.516, 0.0, 11.781], [-3.129, 3.097, 11.781], [-6.258, 3.097, 11.781], [-9.387, 0.0, 9.463], [0.0, 3.097, 9.463], [-3.129, 3.097, 9.463], [-6.258, 3.097, 9.463], [-9.387, 3.097, 9.463], [0.0, 0.0, 9.463], [-3.129, 0.0, 9.463], [-6.258, 0.0, 9.463], [-7.822, 1.548, 9.399], [-10.951, 1.548, 9.399], [-1.564, 4.645, 9.399], [-4.693, 4.645, 9.399], [-7.822, -1.548, 9.399], [-10.951, -1.548, 9.399], [-1.564, 1.548, 9.399], [-4.693, 1.548, 9.399], [-7.822, -1.548, 7.262], [-10.951, -1.548, 7.262], [-1.564, 1.548, 7.262], [-4.693, 1.548, 7.262], [-7.822, 1.548, 7.262], [-10.951, 1.548, 7.262], [-1.564, 4.645, 7.262], [-4.693, 4.645, 7.262], [-6.258, 0.0, 7.072], [-9.387, 0.0, 7.072], [0.0, 3.097, 7.072], [-3.129, 3.097, 7.072], [-6.258, 3.097, 7.072], [-9.387, 3.097, 7.072], [0.0, 6.194, 7.072], [-3.129, 0.0, 7.072]]}}, {"contact_thickness": "5 planes", "contact_strains": [-0.0199, -0.0299], "area_A2": 77.52, "weight": 0.5, "values": {"electron_barrier_eV": 0.486, "hole_barrier_eV": 2.788, "work_function_of_slab_underside_eV": 2.261, "vacuum_level_change_on_adding_sheet_eV": 1.794, "rigid_work_of_separation_J_per_m2": 1.862, "spacing_between_outer_planes_A": 2.702}, "largest_force_eV_per_A": 0.039, "structure_from_learned_potential": {"cell_A": [[0.0, 6.194, 0.0], [-12.516, -3.097, 0.0], [0.0, 0.0, 30.764]], "symbols": ["Ga", "Ga", "S", "S", "Ga", "Ga", "S", "S", "Ga", "Ga", "S", "S", "Ga", "Ga", "S", "S", "Ga", "Ga", "S", "S", "Ga", "Ga", "S", "S", "Ga", "Ga", "S", "S", "Hf", "Hf", "Hf", "Hf", "Hf", "Hf", "Hf", "Hf", "N", "N", "N", "N", "N", "N", "N", "N", "Hf", "Hf", "Hf", "Hf", "Hf", "Hf", "Hf", "Hf", "N", "N", "N", "N", "N", "N", "N", "N", "Hf", "Hf", "Hf", "Hf", "Hf", "Hf", "Hf", "Hf", "N", "N", "N", "N", "N", "N", "N", "N", "Hf", "Hf", "Hf", "Hf", "Hf", "Hf", "Hf", "Hf", "N", "N", "N", "N", "N", "N", "N", "N", "Hf", "Hf", "Hf", "Hf", "Hf", "Hf", "Hf", "Hf", "N", "N", "N", "N", "N", "N", "N", "N"], "positions_A": [[-18.821, 1.083, 22.667], [-18.819, 1.079, 20.188], [-18.818, 3.131, 23.764], [-18.808, 3.131, 19.027], [-15.219, 1.08, 22.67], [-15.188, 1.077, 20.192], [-15.245, 3.135, 23.752], [-15.296, 3.127, 19.032], [-17.037, 4.147, 22.671], [-17.04, 4.16, 20.208], [-17.024, 6.233, 23.705], [-16.982, 6.216, 19.098], [-11.645, 1.07, 22.663], [-11.618, 1.077, 20.185], [-11.68, 3.135, 23.73], [-11.754, 3.123, 19.035], [-13.473, 4.165, 22.659], [-13.492, 4.173, 20.181], [-13.44, 6.23, 23.727], [-13.356, 6.22, 19.039], [-8.08, 1.054, 22.67], [-8.067, 1.066, 20.205], [-8.098, 3.136, 23.71], [-8.141, 3.12, 19.086], [-9.901, 4.174, 22.668], [-9.924, 4.174, 20.189], [-9.873, 6.231, 23.748], [-9.806, 6.224, 19.034], [0.032, -0.0, 16.229], [-3.111, 0.002, 16.248], [-6.26, 0.002, 16.252], [-9.407, 0.001, 16.245], [-0.034, 3.096, 16.224], [-3.152, 3.097, 16.185], [-6.255, 3.097, 16.167], [-9.36, 3.097, 16.192], [-10.947, -1.545, 16.27], [-1.564, 1.545, 16.271], [-4.693, 1.544, 16.271], [-7.819, 1.543, 16.269], [-10.949, 1.545, 16.27], [-1.566, 4.65, 16.269], [-4.694, 4.652, 16.27], [-7.818, -1.542, 16.269], [-10.951, 1.548, 13.956], [-1.564, 4.645, 13.956], [-4.693, 4.645, 13.956], [-7.822, -1.548, 13.956], [-10.951, -1.548, 13.956], [-1.564, 1.548, 13.956], [-4.693, 1.548, 13.956], [-7.822, 1.548, 13.956], [-9.387, 3.097, 14.022], [-12.516, -3.097, 14.022], [-3.129, 0.0, 14.022], [-6.258, 0.0, 14.022], [-9.387, 0.0, 14.022], [-12.516, 0.0, 14.022], [-3.129, 3.097, 14.022], [-6.258, 3.097, 14.022], [-9.387, 0.0, 11.718], [0.0, 3.097, 11.718], [-3.129, 3.097, 11.718], [-6.258, 3.097, 11.718], [-9.387, 3.097, 11.718], [0.0, 0.0, 11.718], [-3.129, 0.0, 11.718], [-6.258, 0.0, 11.718], [-7.822, 1.548, 11.662], [-10.951, 1.548, 11.662], [-1.564, 4.645, 11.662], [-4.693, 4.645, 11.662], [-7.822, -1.548, 11.662], [-10.951, -1.548, 11.662], [-1.564, 1.548, 11.662], [-4.693, 1.548, 11.662], [-7.822, -1.548, 9.403], [-10.951, -1.548, 9.403], [-1.564, 1.548, 9.403], [-4.693, 1.548, 9.403], [-7.822, 1.548, 9.403], [-10.951, 1.548, 9.403], [-1.564, 4.645, 9.403], [-4.693, 4.645, 9.403], [-6.258, 0.0, 9.421], [-9.387, 0.0, 9.421], [0.0, 3.097, 9.421], [-3.129, 3.097, 9.421], [-6.258, 3.097, 9.421], [-9.387, 3.097, 9.421], [0.0, 6.194, 9.421], [-3.129, 0.0, 9.421], [-6.258, 3.097, 7.234], [-9.387, 3.097, 7.234], [0.0, 0.0, 7.234], [-3.129, 0.0, 7.234], [-6.258, 0.0, 7.234], [-9.387, 0.0, 7.234], [0.0, 3.097, 7.234], [-3.129, 3.097, 7.234], [-4.693, 4.645, 7.0], [-7.822, -1.548, 7.0], [-10.951, -1.548, 7.0], [-1.564, 1.548, 7.0], [-4.693, 1.548, 7.0], [-7.822, 1.548, 7.0], [-10.951, 1.548, 7.0], [-1.564, 4.645, 7.0]]}, "structure_after_dft": {"cell_A": [[0.0, 6.194, 0.0], [-12.516, -3.097, 0.0], [0.0, 0.0, 30.764]], "symbols": ["Ga", "Ga", "S", "S", "Ga", "Ga", "S", "S", "Ga", "Ga", "S", "S", "Ga", "Ga", "S", "S", "Ga", "Ga", "S", "S", "Ga", "Ga", "S", "S", "Ga", "Ga", "S", "S", "Hf", "Hf", "Hf", "Hf", "Hf", "Hf", "Hf", "Hf", "N", "N", "N", "N", "N", "N", "N", "N", "Hf", "Hf", "Hf", "Hf", "Hf", "Hf", "Hf", "Hf", "N", "N", "N", "N", "N", "N", "N", "N", "Hf", "Hf", "Hf", "Hf", "Hf", "Hf", "Hf", "Hf", "N", "N", "N", "N", "N", "N", "N", "N", "Hf", "Hf", "Hf", "Hf", "Hf", "Hf", "Hf", "Hf", "N", "N", "N", "N", "N", "N", "N", "N", "Hf", "Hf", "Hf", "Hf", "Hf", "Hf", "Hf", "Hf", "N", "N", "N", "N", "N", "N", "N", "N"], "positions_A": [[-18.76, 1.262, 22.551], [-18.762, 0.263, 20.329], [-18.762, 3.276, 23.732], [-18.767, 2.918, 19.004], [-15.178, 1.11, 22.547], [-15.14, 1.102, 20.102], [-15.182, 3.153, 23.644], [-15.26, 3.136, 19.02], [-16.988, 4.203, 22.55], [-17.226, 4.211, 20.132], [-16.958, 6.286, 23.589], [-16.711, 6.174, 18.886], [-11.573, 1.086, 22.56], [-11.517, 1.073, 20.128], [-11.625, 3.162, 23.589], [-11.741, 3.127, 19.037], [-13.436, 4.183, 22.559], [-13.499, 4.17, 20.126], [-13.382, 6.257, 23.59], [-13.271, 6.225, 19.036], [-8.013, 1.109, 22.546], [-7.809, 1.095, 20.124], [-8.049, 3.188, 23.587], [-8.293, 3.068, 18.89], [-9.829, 4.206, 22.546], [-9.87, 4.19, 20.102], [-9.821, 6.251, 23.637], [-9.758, 6.224, 19.017], [0.032, -0.0, 16.272], [-3.107, -0.002, 16.287], [-6.257, 0.003, 16.32], [-9.408, -0.002, 16.285], [-0.031, 3.096, 16.271], [-3.16, 3.092, 16.27], [-6.258, 3.102, 16.216], [-9.356, 3.093, 16.268], [-10.948, -1.548, 16.298], [-1.565, 1.544, 16.304], [-4.7, 1.534, 16.281], [-7.815, 1.534, 16.28], [-10.95, 1.544, 16.303], [-1.567, 4.646, 16.298], [-4.698, 4.659, 16.278], [-7.817, -1.535, 16.279], [-10.951, 1.548, 14.024], [-1.564, 4.645, 14.024], [-4.693, 4.645, 14.024], [-7.822, -1.548, 14.024], [-10.951, -1.548, 14.024], [-1.564, 1.548, 14.024], [-4.693, 1.548, 14.024], [-7.822, 1.548, 14.024], [-9.387, 3.097, 14.035], [-12.516, -3.097, 14.035], [-3.129, 0.0, 14.035], [-6.258, 0.0, 14.035], [-9.387, 0.0, 14.035], [-12.516, 0.0, 14.035], [-3.129, 3.097, 14.035], [-6.258, 3.097, 14.035], [-9.387, 0.0, 11.742], [0.0, 3.097, 11.742], [-3.129, 3.097, 11.742], [-6.258, 3.097, 11.742], [-9.387, 3.097, 11.742], [0.0, 0.0, 11.742], [-3.129, 0.0, 11.742], [-6.258, 0.0, 11.742], [-7.822, 1.548, 11.738], [-10.951, 1.548, 11.738], [-1.564, 4.645, 11.738], [-4.693, 4.645, 11.738], [-7.822, -1.548, 11.738], [-10.951, -1.548, 11.738], [-1.564, 1.548, 11.738], [-4.693, 1.548, 11.738], [-7.822, -1.548, 9.458], [-10.951, -1.548, 9.458], [-1.564, 1.548, 9.458], [-4.693, 1.548, 9.458], [-7.822, 1.548, 9.458], [-10.951, 1.548, 9.458], [-1.564, 4.645, 9.458], [-4.693, 4.645, 9.458], [-6.258, 0.0, 9.485], [-9.387, 0.0, 9.485], [0.0, 3.097, 9.485], [-3.129, 3.097, 9.485], [-6.258, 3.097, 9.485], [-9.387, 3.097, 9.485], [0.0, 6.194, 9.485], [-3.129, 0.0, 9.485], [-6.258, 3.097, 7.305], [-9.387, 3.097, 7.305], [0.0, 0.0, 7.305], [-3.129, 0.0, 7.305], [-6.258, 0.0, 7.305], [-9.387, 0.0, 7.305], [0.0, 3.097, 7.305], [-3.129, 3.097, 7.305], [-4.693, 4.645, 7.084], [-7.822, -1.548, 7.084], [-10.951, -1.548, 7.084], [-1.564, 1.548, 7.084], [-4.693, 1.548, 7.084], [-7.822, 1.548, 7.084], [-10.951, 1.548, 7.084], [-1.564, 4.645, 7.084]]}}], "notes_on_the_results": {"notes": ["a bond in the sheet has changed by over 10%, so the barriers only say where the free sheet's edges would lie"]}, "run_times": ["starting structure from the learned potential PET-MAD, 2 runs (92 to 108 atoms): 53 to 79 s each on 16 vCPUs (AMD EPYC, Intel Xeon).", "r²SCAN+rVV10 relaxation in our DFT code (92 atoms): 4,221 s on 16 vCPUs (Intel Xeon).", "r²SCAN+rVV10 single point in our DFT code, 2 runs (92 to 108 atoms): 162 to 258 s each on 60 vCPUs (AMD EPYC).", "r²SCAN+rVV10 single points on the whole and its two parts in our DFT code (92 atoms): 450 s on 16 vCPUs (Intel Xeon).", "r²SCAN+rVV10 relaxation in our DFT code (108 atoms): 1,233 s on 60 vCPUs (AMD EPYC).", "r²SCAN+rVV10 single points on the whole and its two parts in our DFT code (108 atoms): 211 s on 60 vCPUs (AMD EPYC)."]}